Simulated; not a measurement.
{"formula": "Nb12PtGa3", "space_group": "Pmmm", "property": "optical response and colour of a metal", "method": {"name": "r²SCAN", "program": "dft", "known_error": "In our tests on 21 metals, its reflectance near 633 nm missed the measured one by 4 percentage points in the median, but by 19 to 28 in copper, TiN and AuAl₂, and in an earlier test by 38 in VN."}, "notes": ["The spectrum is that of independent particles, without local fields or spin–orbit coupling. The free electrons' damping isn't calculated, but taken as 0.1 eV. The transitions between bands are smeared by 0.1 eV, and their lifetimes, which would smooth peaks and dips, are left out.", "A reflectance is a flat surface's at normal incidence, and the colour is that of its mirror reflection in daylight. They and ε are means over polarisations. The film is free-standing and has that mean ε, and the sunlight is AM1.5G. The sphere is far smaller than the wavelength, and a value for a range is a mean over photon energy.", "The lowest plasmon is taken as the first energy at which ε₁ rises through zero with an ε₂ under 2, or under 5 if that zero is sharp. The strongest peak of energy loss can lie far higher. Over 8 eV ε₁ often grazes zero, so the plasmon can be many eV wide, and another zero could have counted. Its energy hasn't been tested against measurement."], "values": {"unscreened_plasma_energy_of_free_electrons_eV": 2.93, "least_unscreened_plasma_energy_over_polarisations_eV": 2.45, "polarisation_of_plasmon_and_onset": "along b", "lowest_plasmon_eV": 19.79, "interband_onset_eV": null, "reflectance_percent": {"450 nm": 57, "550 nm": 63, "633 nm": 65, "650 nm": 65}, "permittivity_at_633_nm": {"ε1": -6.3, "ε2": 33}, "interband_ε2": {"0.5 eV": 142, "0.75 eV": 71, "1 eV": 47, "1.25 eV": 43, "1.5 eV": 35, "2 eV": 32, "3 eV": 20, "5 eV": 11}, "plasmonic_quality_−ε1/ε2_at_633_nm": 0.19, "colour_CIELAB": {"L*": 83, "a*": 0, "b*": 5, "C*": 5}, "sunlight_absorbed_by_an_opaque_piece_percent": 34, "daylight_through_a_10_nm_film_percent": 15, "width_of_hyperbolic_range_eV": 0.0, "absorption_of_a_small_sphere_in_water_um2_per_um3": {"400 to 700 nm": 11, "700 to 1350 nm": 3.7}, "mean_interband_ε2_from_800_to_2500_nm": 60}, "structure": {"cell": {"a": 5.151, "b": 5.157, "c": 10.37}, "sites": [["Nb", "2m", 0, 0.2527, 0], ["Nb", "2n", 0, 0.2468, 0.5], ["Nb", "2s", 0.5, 0, 0.1195], ["Nb", "2s", 0.5, 0, 0.3709], ["Nb", "4x", 0.252, 0.5, 0.25], ["Pt", "1f", 0.5, 0.5, 0], ["Ga", "1h", 0.5, 0.5, 0.5], ["Ga", "2q", 0, 0, 0.252]], "relaxed_in": "r²SCAN", "starting_structure": "a calculated one from the Alexandria database"}, "ground_state": {"method": "r²SCAN", "program": "dft", "energy_above_hull_meV_per_atom": 29, "magnetic_order": "none"}, "notes_on_the_results": {"notes": ["The free electrons' plasma energy is 2.93 eV (3.0 along a, 3.3 along b and 2.4 along c). The plasmon is given for light polarised along b, where the crystal conducts best. With the transitions between bands, the lowest plasmon lies at 19.79 eV, where that polarisation's ε₁ rises through zero and ε₂, with the free electrons' part, is 0.63.", "Up to 8 eV, the mean ε₂ of the transitions between bands has a local peak of 11 at 6.2 eV. For light polarised along b, the ε₂ of the transitions between bands is already over 1 at 0.3 eV, the lowest energy that is looked at, so no onset is given. A clear window, in which it stays under 1 just above the plasmon, is looked for only where the plasmon lies under 5 eV.", "At 633 nm, depending on the polarisation, it reflects 66% along a, 66% along b and 63% along c, a contrast of 2 points by the unrounded values.", "The absorption of a small sphere of it in water has no strong, clear peak between 0.5 and 5 eV, but rises to 49 μm² per μm³ by 5 eV. The sphere's plasmon needs ε₁ near −3.5 and a small ε₂.", "From 1.67 eV to 1.80 eV, ε₁ is negative for one polarisation and positive for another. But to count as hyperbolic it has to be larger in size than ε₂ in both, and no such range is 0.05 eV wide. Within that stretch it comes nearest at 1.72 eV, where ε is 0.54 + 36i along a, −2.2 + 38i along b and −0.28 + 32i along c."]}, "run_times": {"this_property": ["r²SCAN single point with independent-particle optics (16 atoms, 216 k-points, 255 bands, k·p interpolation between the k-points): 3.5 min on 4 vCPUs (AMD EPYC)."]}}